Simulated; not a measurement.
{"material": "ZrO2 with Ce on 9.38% of the cation sites, stress-free", "series": ["Fluorite oxides with 3 Ce on cation sites, in a cell of 32 formula units, stress-free: the host changes", "ZrO2 with 3 X on cation sites, in a cell of 32 formula units, stress-free: the element X changes", "ZrO2 with n Ce on cation sites, in a cell of 32 formula units, stress-free: the number n changes"], "method": "Plane-wave PAW DFT in our DFT code, with static nuclei, in a neutral periodic cell of 32 formula units, Zr29Ce3O64. Structures were searched with the learned potential PET-MAD, which also proposed the steps, and relaxed on r²SCAN+rVV10's forces at the k-point (¼, ¼, ¼). Values in r²SCAN, PBEsol and LDA are each relaxed again in that functional, on its own lattice, and HSE06's are single points on the r²SCAN+rVV10 structures. Energies, gaps and charges are taken on four k-points that include Γ, after a search for lower electronic states, which also tries spin in the main method, and in the others if the gap is narrow. A gap is between the last filled and the first empty level there, a defect's included. The smooth cutoff is centred at 570 eV, or 510 eV in HSE06. The cell's edges are free and its angles held. The polar phase's long axis is a, its polar and spacer layers alternate along b, and its polar axis is c. Space groups are those of the pure oxides. The starting state was tested for a plateau by relaxing its atoms further, towards 0.001 eV/Å, and then its cell if they moved, and any fall of over 0.5 meV per formula unit was kept. The reversed states and any minimum on a route weren't tested so. The cations are in one fixed quasi-random arrangement. Coordinations are Hoppe's effective ones, with their weighted bond lengths. The dopants' and vacancies' sites aren't searched again in the reversed state, so it can differ in energy. Uniform reversal is a climbing elastic band on which the rows of anions along c are held in step, as is the ions' net shift along a and b. The atoms are otherwise free. A barrier is its top over the starting state. That top wasn't tested for a second unstable direction, so a lower way may lie beside it. The polarisation is half the charge that a reversal moves along c, by Berry phases. Those phases, and the images' and the reversed state's energies, are at (¼, ¼, ¼). The steepest slope is the field along c at which the band's own path would run downhill throughout. Nothing is relaxed in a field, so it only estimates the intrinsic coercive field. Real films switch by nuclei and moving walls, at lower fields. The free path holds no atoms, and its barrier depends on the cell's size. It was searched with PET-MAD, on which its way between the saddles rests. The other methods have only the saddle that is highest in the main one.", "known_errors": ["The checks against measurements give mean differences, for r²SCAN+rVV10 unless another method is named. Our marks were set beforehand. A value's is in brackets, and changes between compositions or stresses have to be within 50% of their size, with 80% going the right way.", "The polarisation by the tetragonal route, against spontaneous ones inferred from Y-doped HfO2 films: 12% off on 3 values (mark 20%). This met our marks.", "That polarisation, against √3 times the remanent one of (111) HfO2 films with Ce, Y or Zr: 2.1 times as large on 5 values (mark 20%); the changes are 46% off; 2 of 2 go the right way. This missed our marks. A remanent value counts only the part of a film that is polar and switches.", "The steepest slope of a uniform reversal's energy against its polarisation, on the route where it's least, against the coercive fields along c of (111) HfO2 films with Ce, Y or Zr: 7.7 times as large on 5 values (mark 50%). This missed our marks. Films switch by nuclei and moving walls.", "Barriers have no measured values. Other dopants weren't checked, nor the effects of vacancies or strain.", "VASP's r²SCAN+rVV10 differs by 4% on 22 barriers (of 74 meV per formula unit on average).", "In undoped crystals, on 24 barriers (of 106 meV per formula unit on average), the differences from the RPA are 5% for r²SCAN+rVV10, 7% for r²SCAN, 5% for PBEsol, 9% for LDA and 12% for HSE06.", "The free path is searched twice, the second time harder, and the lower sound one is kept. ", "Our DFT code warns that the Berry phases' mesh is coarse, but 2×2×4 k-points changed 15 polarisations by 0.3% at most.", "Another quasi-random arrangement of the dopants changed 48 uniform barriers by 11% on average, and 37 meV per formula unit at most."], "starting_state": {"r²SCAN+rVV10": {"a_b_c_A": [5.297, 5.1, 5.127], "volume_per_cation_site_A3": 34.62, "by_element": {"Ce": {"coordination": 6.8, "bond_A": 2.269, "bader_charge_e": 2.41}, "Zr": {"coordination": 6.7, "bond_A": 2.149, "bader_charge_e": 2.69}, "O": {"coordination": 3.4, "bond_A": 2.156, "bader_charge_e": -1.33}}, "mean_anion_shifts_from_fluorite_A": {"tetragonal_along_a": 0.348, "polar_along_c": 0.27, "antipolar_along_c": 0.266}}, "gap_eV": {"r²SCAN+rVV10": 2.34, "HSE06": 3.94}}, "uniform_reversal": {"by the tetragonal structure": {"motion": "The threefold oxygens go back through their fluorite sites, and the same layers end polar.", "barrier_meV_per_formula_unit": {"r²SCAN+rVV10": 27.1, "r²SCAN": 26.7, "PBEsol": 25.4, "HSE06": 26.8}, "polarisation_uC_per_cm2": {"r²SCAN+rVV10": 49.3, "r²SCAN": 47.2, "PBEsol": 49.7, "LDA": 51.2}, "steepest_slope_as_a_field_there_and_back_MV_per_cm": {"r²SCAN+rVV10": [7.7, 7.2], "r²SCAN": [7.6, 6.9], "PBEsol": [7.5, 7.0], "LDA": [8.7, 8.5]}, "reversed_state's_energy_meV_per_formula_unit": {"r²SCAN+rVV10": 2.7, "r²SCAN": 2.8, "PBEsol": 2.7, "LDA": 3.0}, "r²SCAN+rVV10": {"tetragonal_minimum": "yes", "anions'_mean_travel_against_the_cations_A": 0.544, "effective_charge_of_an_anion_over_that_travel_e": -1.96, "images": {"charge_switched_uC_per_cm2": [0.0, 6.7, 13.2, 19.4, 24.3, 35.7, 48.8, 62.4, 74.2, 79.2, 85.2, 91.7, 98.6], "energy_meV_per_formula_unit": [0.0, 5.0, 15.5, 23.8, 25.8, 17.2, 8.1, 17.7, 27.0, 25.0, 17.4, 7.6, 2.7], "largest_force_left_eV_per_A": 0.04}}, "top": {"r²SCAN+rVV10": {"a_b_c_A": [5.269, 5.122, 5.133], "volume_per_cation_site_A3": 34.64, "by_element": {"Ce": {"coordination": 7.2, "bond_A": 2.289, "bader_charge_e": 2.42}, "Zr": {"coordination": 6.3, "bond_A": 2.14, "bader_charge_e": 2.69}, "O": {"coordination": 3.2, "bond_A": 2.152, "bader_charge_e": -1.33}}, "mean_anion_shifts_from_fluorite_A": {"tetragonal_along_a": 0.298, "polar_along_c": -0.131, "antipolar_along_c": -0.103}}, "gap_eV": {"r²SCAN+rVV10": 2.51, "HSE06": 4.02}}}, "with the layers changing roles": {"motion": "The spacer layers turn polar as the polar ones turn into spacers. Halfway is the Pbcn structure, or the tetragonal one where the antipolar shift vanishes.", "barrier_meV_per_formula_unit": {"r²SCAN+rVV10": 25.8, "r²SCAN": 25.7, "PBEsol": 24.2, "HSE06": 25.5}, "polarisation_uC_per_cm2": {"r²SCAN+rVV10": 49.0, "r²SCAN": 46.9, "PBEsol": 49.4, "LDA": 50.8}, "steepest_slope_as_a_field_there_and_back_MV_per_cm": {"r²SCAN+rVV10": [7.7, 7.2], "r²SCAN": [7.5, 7.1], "PBEsol": [7.4, 6.8], "LDA": [7.5, 7.5]}, "reversed_state's_energy_meV_per_formula_unit": {"r²SCAN+rVV10": 0.0, "r²SCAN": 0.0, "PBEsol": 0.0, "LDA": 0.0}, "antipolar_shift_near_halfway_A": {"r²SCAN+rVV10": 0.0, "r²SCAN": 0.01, "PBEsol": 0.01, "LDA": 0.0}, "r²SCAN+rVV10": {"anions'_mean_travel_against_the_cations_A": 0.54, "effective_charge_of_an_anion_over_that_travel_e": -1.96, "images": {"charge_switched_uC_per_cm2": [0.0, 8.9, 16.3, 24.2, 30.3, 36.5, 41.9, 47.7, 50.8, 63.7, 72.7, 85.4, 97.9], "energy_meV_per_formula_unit": [0.0, 8.1, 19.9, 25.8, 23.8, 18.0, 13.2, 11.0, 11.1, 19.5, 25.5, 14.0, 0.0], "largest_force_left_eV_per_A": 0.06}}, "top": {"r²SCAN+rVV10": {"a_b_c_A": [5.27, 5.122, 5.133], "volume_per_cation_site_A3": 34.63, "by_element": {"Ce": {"coordination": 7.2, "bond_A": 2.288, "bader_charge_e": 2.42}, "Zr": {"coordination": 6.4, "bond_A": 2.141, "bader_charge_e": 2.69}, "O": {"coordination": 3.2, "bond_A": 2.152, "bader_charge_e": -1.33}}, "mean_anion_shifts_from_fluorite_A": {"tetragonal_along_a": 0.298, "polar_along_c": 0.128, "antipolar_along_c": 0.1}}, "gap_eV": {"r²SCAN+rVV10": 2.5, "HSE06": 4.03}}}, "across the cation planes": {"motion": "The threefold oxygens go on through a plane of cations, by the Pbcm structure. That moves charge the opposite way to the other two routes.", "barrier_meV_per_formula_unit": {"r²SCAN+rVV10": 129.2, "r²SCAN": 142.1, "PBEsol": 134.3, "LDA": 131.8, "HSE06": 162.8}, "polarisation_uC_per_cm2": {"r²SCAN+rVV10": 69.7, "r²SCAN": 71.1, "PBEsol": 69.9, "LDA": 70.2}, "steepest_slope_as_a_field_there_and_back_MV_per_cm": {"r²SCAN+rVV10": [13.1, 13.0], "r²SCAN": [14.0, 13.9], "PBEsol": [13.8, 13.8], "LDA": [14.0, 13.8]}, "reversed_state's_energy_meV_per_formula_unit": {"r²SCAN+rVV10": -0.2, "r²SCAN": -0.2, "PBEsol": -0.2, "LDA": -0.2}, "r²SCAN+rVV10": {"anions'_mean_travel_against_the_cations_A": 0.742, "effective_charge_of_an_anion_over_that_travel_e": -2.03, "images": {"charge_switched_uC_per_cm2": [0.0, 8.5, 18.5, 32.5, 49.8, 69.7, 89.3, 106.5, 120.2, 130.7, 139.4], "energy_meV_per_formula_unit": [0.0, 7.0, 28.8, 67.6, 109.7, 129.0, 109.9, 67.9, 30.4, 7.2, -0.2], "largest_force_left_eV_per_A": 0.04}}, "top": {"r²SCAN+rVV10": {"a_b_c_A": [5.323, 5.049, 5.024], "volume_per_cation_site_A3": 33.76, "by_element": {"Ce": {"coordination": 6.5, "bond_A": 2.268, "bader_charge_e": 2.4}, "Zr": {"coordination": 6.1, "bond_A": 2.13, "bader_charge_e": 2.67}, "O": {"coordination": 3.0, "bond_A": 2.126, "bader_charge_e": -1.32}}, "mean_anion_shifts_from_fluorite_A": {"tetragonal_along_a": 0.373, "polar_along_c": 0.628, "antipolar_along_c": 0.628}}, "gap_eV": {"r²SCAN+rVV10": 2.36, "HSE06": 3.92}}}}, "easiest_uniform_route": {"r²SCAN+rVV10": "with the layers changing roles or by the tetragonal structure (within 2 meV)", "r²SCAN": "with the layers changing roles or by the tetragonal structure (within 2 meV)", "PBEsol": "with the layers changing roles or by the tetragonal structure (within 2 meV)", "HSE06": "with the layers changing roles or by the tetragonal structure (within 2 meV)"}, "lowest_free_path_found": {"search": "PET-MAD relaxed 14 paths, towards 3 reversed states. The one that was kept, by its r²SCAN+rVV10 top, began as the route with the layers changing roles, taken as a moving front. It has 2 high summits in PET-MAD, of which r²SCAN+rVV10 refined 1.", "barrier_meV_per_formula_unit": {"r²SCAN+rVV10": 24.2, "r²SCAN": 24.3, "PBEsol": 22.6, "LDA": 17.7, "HSE06": 24.6}, "r²SCAN+rVV10": {"barrier_eV_per_cell": 0.77, "barrier_over_the_lowest_uniform_one": 0.94, "rows_of_oxygen_at_the_top": {"under a fifth of the way": 8, "on their way": 7, "over four fifths of the way": 1}}, "top": {"r²SCAN+rVV10": {"a_b_c_A": [5.269, 5.119, 5.134], "volume_per_cation_site_A3": 34.62, "by_element": {"Ce": {"coordination": 7.4, "bond_A": 2.296, "bader_charge_e": 2.42}, "Zr": {"coordination": 6.4, "bond_A": 2.141, "bader_charge_e": 2.69}, "O": {"coordination": 3.2, "bond_A": 2.153, "bader_charge_e": -1.33}}, "mean_anion_shifts_from_fluorite_A": {"tetragonal_along_a": 0.295, "polar_along_c": 0.122, "antipolar_along_c": 0.096}}, "gap_eV": {"r²SCAN+rVV10": 2.46, "HSE06": 3.97}}}, "changes": {"from": "ZrO2, stress-free", "the barrier to uniform reversal by the tetragonal structure, in meV per formula unit": {"r²SCAN+rVV10": -15.1, "r²SCAN": -14.1, "PBEsol": -16.1, "HSE06": -14.3, "methods_agree_on_the_sign": "yes"}, "the barrier to uniform reversal with the layers changing roles, in meV per formula unit": "Not compared, as the two cases' bands pass by different structures halfway.", "the barrier to uniform reversal across the cation planes, in meV per formula unit": {"r²SCAN+rVV10": 0.1, "r²SCAN": -0.3, "PBEsol": -0.5, "LDA": 1.1, "HSE06": -1.0, "methods_agree_on_the_sign": "too close to tell"}, "the barrier on the lowest free path found, in meV per formula unit": {"r²SCAN+rVV10": -18.0, "r²SCAN": -16.5, "PBEsol": -19.0, "LDA": -20.6, "HSE06": -16.3, "methods_agree_on_the_sign": "yes", "note": "The two paths lead to different reversed states, by different routes, which the methods can rank differently. The two paths differ in kind, as only one has its rows in step at its top."}, "the polarisation that reverses by the tetragonal structure, in μC/cm²": {"r²SCAN+rVV10": -4.4, "r²SCAN": -4.5, "PBEsol": -4.8, "LDA": -5.2, "methods_agree_on_the_sign": "yes"}, "the polarisation that reverses across the cation planes, in μC/cm²": {"r²SCAN+rVV10": 3.2, "r²SCAN": 3.3, "PBEsol": 3.7, "LDA": 4.1, "methods_agree_on_the_sign": "yes"}}, "r²SCAN+rVV10_structure_at_the_top_with_the_layers_changing_roles": {"cell_A": [[10.539, 0.0, 0.0], [0.0, 10.244, 0.0], [0.0, 0.0, 10.265]], "fractional_positions": {"Ce": "0.0039 0.0006 0.0149; 0.2460 0.4998 0.2621; 0.5041 0.5028 0.5151", "Zr": "0.0059 0.0033 0.5074; 0.9920 0.2513 0.2642; 0.9919 0.2477 0.7577; 0.0070 0.5052 0.0070; 0.0047 0.5022 0.5122; 0.9911 0.7415 0.2594; 0.9934 0.7464 0.7559; 0.2454 0.0027 0.2606; 0.2399 0.0065 0.7570; 0.2581 0.2446 0.0033; 0.2568 0.2441 0.5077; 0.2421 0.5063 0.7598; 0.2596 0.7458 0.0099; 0.2564 0.7543 0.5154; 0.5093 0.0046 0.0080; 0.5089 0.0053 0.5084; 0.4925 0.2457 0.2539; 0.4931 0.2427 0.7588; 0.5064 0.5022 0.0078; 0.4943 0.7510 0.2588; 0.4958 0.7528 0.7639; 0.7415 0.0073 0.2582; 0.7442 0.0024 0.7572; 0.7576 0.2513 0.0103; 0.7570 0.2469 0.5097; 0.7408 0.5058 0.2572; 0.7450 0.5035 0.7602; 0.7560 0.7453 0.0071; 0.7588 0.7476 0.5059", "O": "0.1502 0.1354 0.1391; 0.1021 0.1321 0.3859; 0.1447 0.1343 0.6343; 0.1107 0.1398 0.8814; 0.0840 0.3859 0.1529; 0.1489 0.3813 0.4126; 0.0874 0.3933 0.6627; 0.1677 0.3943 0.9107; 0.1385 0.6381 0.1312; 0.1022 0.6352 0.3914; 0.1455 0.6348 0.6366; 0.1029 0.6322 0.8830; 0.0930 0.8871 0.1707; 0.1681 0.8966 0.4151; 0.0872 0.8899 0.6562; 0.1654 0.8849 0.9019; 0.3972 0.1130 0.1355; 0.3543 0.1192 0.3854; 0.3949 0.1211 0.6331; 0.3569 0.1135 0.8837; 0.3460 0.3568 0.1432; 0.3983 0.3620 0.3926; 0.3406 0.3670 0.6497; 0.4161 0.3586 0.9014; 0.4000 0.6212 0.1357; 0.3578 0.6316 0.3915; 0.3907 0.6268 0.6480; 0.3535 0.6135 0.8923; 0.3375 0.8595 0.1581; 0.4159 0.8678 0.4047; 0.3396 0.8682 0.6581; 0.4151 0.8584 0.9119; 0.6444 0.1360 0.1363; 0.6028 0.1352 0.3861; 0.6471 0.1313 0.6364; 0.6044 0.1355 0.8876; 0.5869 0.3915 0.1570; 0.6611 0.3853 0.4020; 0.5974 0.3818 0.6641; 0.6666 0.3956 0.9122; 0.6458 0.6345 0.1354; 0.6120 0.6420 0.3833; 0.6489 0.6358 0.6407; 0.6039 0.6349 0.8880; 0.5894 0.8922 0.1566; 0.6672 0.8948 0.4084; 0.5872 0.8911 0.6567; 0.6617 0.8896 0.9047; 0.8890 0.1261 0.1441; 0.8527 0.1146 0.3904; 0.8967 0.1180 0.6367; 0.8509 0.1215 0.8840; 0.8366 0.3657 0.1565; 0.9081 0.3604 0.4085; 0.8408 0.3639 0.6543; 0.9153 0.3598 0.9068; 0.8929 0.6182 0.1356; 0.8556 0.6142 0.3866; 0.8955 0.6184 0.6367; 0.8542 0.6136 0.8884; 0.8398 0.8653 0.1535; 0.9163 0.8566 0.4080; 0.8375 0.8627 0.6535; 0.9054 0.8545 0.8993"}}, "run_times": ["tighter r²SCAN+rVV10 relaxations of the phases in our DFT code, 12 runs (96 atoms): 66 to 182 s each on 8 vCPUs (AMD EPYC, Intel Xeon).", "one route's r²SCAN+rVV10 relaxations and elastic bands in our DFT code, with starts and steps from PET-MAD, 3 runs (96 atoms): 862 to 1,484 s each on 4 vCPUs (AMD EPYC).", "a search for paths with PET-MAD, and its r²SCAN+rVV10 saddles in our DFT code (96 atoms): 1,193 s on 8 vCPUs (AMD EPYC).", "a search for paths with PET-MAD, and its r²SCAN+rVV10 saddles in our DFT code (96 atoms): 1,639 s on 16 vCPUs (AMD EPYC).", "r²SCAN+rVV10 single points in our DFT code, with a search for lower electronic states and Bader charges (96 atoms): 1,175 s on 8 vCPUs (AMD EPYC).", "the phases, bands and saddle relaxed again in r²SCAN, in our DFT code, with steps from PET-MAD (96 atoms): 2,720 s on 4 vCPUs (AMD EPYC).", "tighter r²SCAN relaxations of the phases in our DFT code (96 atoms): 430 s on 8 vCPUs (Intel Xeon).", "r²SCAN single points in our DFT code, with a search for lower electronic states (96 atoms): 481 s on 8 vCPUs (AMD EPYC).", "the phases, bands and saddle relaxed again in PBEsol, in our DFT code, with steps from PET-MAD (96 atoms): 2,074 s on 4 vCPUs (AMD EPYC).", "tighter PBEsol relaxations of the phases in our DFT code (96 atoms): 125 s on 8 vCPUs (AMD EPYC).", "PBEsol single points in our DFT code, with a search for lower electronic states (96 atoms): 276 s on 8 vCPUs (AMD EPYC).", "the phases, bands and saddle relaxed again in LDA, in our DFT code, with steps from PET-MAD (96 atoms): 2,527 s on 4 vCPUs (AMD EPYC).", "tighter LDA relaxations of the phases in our DFT code (96 atoms): 310 s on 8 vCPUs (Intel Xeon).", "LDA single points in our DFT code, with a search for lower electronic states (96 atoms): 406 s on 8 vCPUs (AMD EPYC).", "HSE06 single points in our DFT code, with a search for lower electronic states (96 atoms): 102 s on one H200.", "r²SCAN+rVV10 single points in our DFT code, with a search for lower electronic states and Berry phases (96 atoms): 2,128 s on 8 vCPUs (AMD EPYC).", "r²SCAN single points in our DFT code, with a search for lower electronic states and Berry phases (96 atoms): 1,363 s on 8 vCPUs (AMD EPYC).", "PBEsol single points in our DFT code, with a search for lower electronic states and Berry phases (96 atoms): 828 s on 8 vCPUs (AMD EPYC).", "LDA single points in our DFT code, with a search for lower electronic states and Berry phases (96 atoms): 839 s on 8 vCPUs (AMD EPYC).", "r²SCAN+rVV10 single points in our DFT code, with a search for lower electronic states, 2 runs (96 atoms): 152 to 160 s each on 8 vCPUs (AMD EPYC)."]}